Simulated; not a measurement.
{"formula": "Sr2TaN3", "space_group": "Cmcm", "property": "band gap", "method": {"name": "HSE06, without phonons or spin–orbit coupling, but for the values that name the coupling", "program": "dft", "known_error": "In our tests on 150 semiconductors to which it gave 1 to 4 eV, HSE06 missed the measured gap by 0.3 eV on average, and was up to about 1 eV too narrow in ionic ones."}, "notes": ["The change that spin–orbit coupling makes to the gap is from HSE06 made self-consistent with it.", "Coordinates of k are in the reciprocal axes of the conventional cell."], "caution": "The crystal's structure or ground state is in some doubt; see the notes after the results.", "structure": {"cell": {"a": 9.955, "b": 6.784, "c": 5.739}, "sites": [["Sr", "8g", 0.1672, 0.1549, 0.25], ["Ta", "4c", 0, 0.5923, 0.25], ["N", "4c", 0, 0.8689, 0.25], ["N", "8e", 0.3605, 0, 0]], "relaxed_in": "r²SCAN", "starting_structure": "a calculated one from the Alexandria database"}, "values": {"band_gap_eV": 1.79, "gap_type": "direct", "valence_top_at": "zone-boundary point k = (1, 0, 0)", "conduction_bottom_at": "zone-boundary point k = (1, 0, 0)", "least_direct_gap_eV": 1.79, "band_gap_with_spin_orbit_eV": 1.79, "least_direct_gap_with_spin_orbit_eV": 1.79}, "ground_state": {"method": "r²SCAN", "program": "dft", "energy_above_hull_meV_per_atom": 50, "band_gap_eV": 1.22, "band_gap_with_spin_orbit_eV": 1.23, "magnetic_order": "none"}, "notes_on_the_results": {"notes": ["The remaining notes are on the crystal's structure and ground state.", "The crystal lies 50 meV per atom above another structure of this formula, a measured one (COD 1531138) in space group C2/c."]}, "run_times": {"this_property": ["HSE06 single point with band energies, 2 runs (12 atoms): 8 s (3×3×3 k-mesh, bands at 1 k-point) and 22 s (105 k-points, bands at 2 k-points) on 16 vCPUs (AMD EPYC).", "HSE06+SOC single point with band energies (12 atoms, 3×3×3 k-mesh, bands at 1 k-point): 32 s on 16 vCPUs (AMD EPYC).", "Together these used 17 vCPU-minutes."]}}